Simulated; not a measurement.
{"formula": "LiCaCoF6", "space_group": "C2/c", "property": "Bader charges", "method": {"name": "r²SCAN+U (U = 2.3 eV on Co), with Bader's analysis of the density", "program": "our DFT code", "known_error": "In our tests on over 100 crystals, our DFT code's and VASP's mean charges of an element differed by 0.01 e in the median, and by about 0.3 e at most, in perchlorates, where our DFT code's match a calculation with all the electrons."}, "notes": ["A Bader charge is not an oxidation state: in a salt it's usually smaller, and in an alloy it also counts how the atoms share the space.", "Our own script averages the atoms' charges, and gives any maximum of the density on a bond between two like atoms of a non-metal or metalloid to those atoms.", "The remaining notes are on the crystal's structure and ground state.", "In our tests on five chlorides and bromides, the gap in r²SCAN with a U was up to 1.5 eV too narrow. We have tested no fluoride, whose gap may be several eV too narrow.", "r²SCAN+U can choose the wrong magnetic order, or give one to a crystal that really has none.", "With a U, an order of the d orbitals can distort a crystal far more than it really does."], "caution": "The crystal's structure or ground state is in some doubt; see the notes after the results.", "structure": {"cell": {"a": 5.115, "b": 8.706, "c": 9.84, "beta": 90.2}, "sites": [["Li", "4e", 0, 0.3306, 0.25], ["Ca", "4a", 0, 0, 0], ["Co", "4e", 0, 0.6668, 0.25], ["F", "8f", 0.1446, 0.493, 0.8599], ["F", "8f", 0.1697, 0.1849, 0.8611], ["F", "8f", 0.1872, 0.1744, 0.3602]], "relaxed_in": "r²SCAN+U (U = 2.3 eV on Co)", "starting_structure": "a calculated one from the Materials Project"}, "values": {"mean_charges_e": {"Li": 0.92, "Ca": 1.72, "Co": 2.0, "F": -0.77}, "mean_basin_volumes_Å3": {"Li": 2.9, "Ca": 12.0, "Co": 7.1, "F": 14.6}}, "ground_state": {"method": "r²SCAN+U", "program": "our DFT code", "energy_above_hull_meV_per_atom": 7, "magnetic_order": "antiferromagnetic", "kind_of_order_is_decided_in_this_method": false}, "notes_on_the_results": {"notes": ["The remaining notes are on the crystal's structure and ground state.", "The crystal's relaxation began in space group P-31c with 18 atoms in the primitive cell, and didn't keep that symmetry.", "The magnetic order is undecided, since the lowest states are too close to rank with confidence.", "The gap depends on the order: in r²SCAN+U and on the same k-points, another state, with a net moment of 4.0 μB per formula unit, has a gap that is 0.06 eV narrower."]}, "run_times": {"this_property": ["Our DFT code, r²SCAN+U single point with Bader charges (18 atoms, 180 k-points, spin-polarised): 48 s on 16 vCPUs (AMD EPYC)."]}}